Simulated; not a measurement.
{"formula": "YCu4Ge2", "space_group": "P4_2/mnm", "property": "orbital make-up of the electronic states", "method": {"name": "r²SCAN, with Löwdin's projections of the states", "program": "our DFT code", "known_error": "In our tests on 61 crystals, our DFT code and VASP agreed within 0.05 eV on a centre and 1 point on a share nine times in ten, but another choice of orbitals often changes a share by 10 to 60% of itself, and typically moves a centre by 0.1 eV, or by 0.3 for an early metal's d and 0.7 for a metal's p."}, "notes": ["Our DFT code projects the states on free atoms' orbitals, made orthogonal by Löwdin's method, and our own script averages over energy, so counts and shares are approximate.", "A shell's centre is the mean energy of the middle 80% of its filled states, over all its element's atoms, and its marks are the means around their 10% and 90% points. Its count includes its share of the bonds, so a formally empty shell has one too.", "Energies are from the Fermi level, and states are counted down to −12 eV, or −17 for Y 4d, Ge 4s and Ge 4p. A shell may have gaps between its marks, so its centre is a mean and needn't be a level. Weight in a distant band can pull a mark far out, and the centre too.", "Densities of states are of both spins, and are converged to about 5%, except beside narrow peaks and in dips. Those at the Fermi level are averaged over about 0.1 eV, so beside a steep edge they take in its tail.", "The rest of the states lies in shells that aren't named, such as most elements' outer s, or in no orbital, as between the atoms. Most metals' empty p shells aren't projected on, so their neighbours' counts and shares take in part of that weight.", "The d shell of Y is wide enough to take in part of the neighbours' states, so its weight in the filled states and at the Fermi level can be too high."], "structure": {"cell": {"a": 7.351, "c": 3.908}, "sites": [["Y", "2a", 0, 0, 0], ["Cu", "8i", 0.1512, 0.5901, 0], ["Ge", "4f", 0.284, 0.284, 0]], "relaxed_in": "r²SCAN", "starting_structure": "a calculated one from the Alexandria database"}, "values": {"filled_shells": {"Y 4d": {"electrons_per_atom": 2.3, "centre_eV": -2.74, "lower_mark_eV": -8.3, "upper_mark_eV": -0.4}, "Cu 3d": {"electrons_per_atom": 9.7, "centre_eV": -3.26, "lower_mark_eV": -4.5, "upper_mark_eV": -2.1}, "Ge 4s": {"electrons_per_atom": 1.4, "centre_eV": -9.14, "lower_mark_eV": -10.6, "upper_mark_eV": -3.3}, "Ge 4p": {"electrons_per_atom": 3.5, "centre_eV": -3.24, "lower_mark_eV": -6.0, "upper_mark_eV": -0.5}}, "states_at_the_fermi_level_per_eV_per_atom": 0.39, "mean_states_per_eV_per_atom_in_ranges_from_the_fermi_level": {"−1.5 to 0 eV": 0.51, "−0.3 to 0 eV": 0.44, "0 to 0.3 eV": 0.22, "0 to 1.5 eV": 0.26}, "shares_at_the_fermi_level_percent": {"Ge 4p": 42, "Cu 3d": 22, "Y 4d": 21, "Ge 4s": 3, "the rest": 12}, "states_at_the_fermi_level_per_eV_per_atom_of_its_element": {"Y 4d": 0.58, "Cu 3d": 0.15, "Ge 4s": 0.035, "Ge 4p": 0.58}}, "ground_state": {"method": "r²SCAN", "program": "our DFT code", "energy_above_hull_meV_per_atom": 42, "magnetic_order": "none"}, "notes_on_the_results": {"notes": ["Within 1.5 eV of the Fermi level the density of states, per eV and atom and averaged over about 0.1 eV, is highest (0.65) at −1.30 eV. Within 1.5 eV of the Fermi level it is lowest (0.17) at +0.25 eV."]}, "run_times": {"this_property": ["Our DFT code, r²SCAN single point with density of states (14 atoms, 225 k-points, 1,377-point k-mesh for the density of states): 21 s on 16 vCPUs (AMD EPYC)."]}}